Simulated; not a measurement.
{"formula": "BaLa2MgRu", "space_group": "P4/mmm", "property": "relaxed structure and formation energy", "method": {"name": "r²SCAN", "program": "dft", "known_error": "On alloys and other crystals with few anions or none in our tests, it missed measured formation enthalpies by 0.05 eV per atom and volumes by 1.5% on average. Its competing phases and elements may have used any of our builds. Put on one zero, their energies agreed within 0.13 meV per atom in nine of ten, but about one magnetic run in fifty ended in another state."}, "notes": ["A learned potential took the relaxation's first steps, and DFT finished it. No distortion of lower symmetry was looked for, except any that an order of spins or orbitals brings, so the crystal may be unstable against one.", "The hull is built from a list of measured and predicted phases of these elements, in the same method. Most of those were relaxed by a learned potential and then loosely by DFT, which in a few left the potential's cell as it was.", "In our tests the cohesive energies of 22 transition metals missed by 0.4 eV per atom on average, and a compound carries its elements' errors in proportion.", "The states at the Fermi level are averaged over about 0.1 eV.", "Our list of phases has no other structure of this formula, so none was compared."], "structure": {"cell": {"a": 5.46, "c": 5.666}, "sites": [["Ba", "1a", 0, 0, 0], ["La", "2e", 0, 0.5, 0.5], ["Mg", "1c", 0.5, 0.5, 0], ["Ru", "1d", 0.5, 0.5, 0.5]], "relaxed_in": "r²SCAN", "before_relaxation": {"source": "a calculated one from the Alexandria database", "space_group": "P4/mmm", "cell": {"a": 5.482, "c": 5.659}, "sites": [["Ba", "1a", 0, 0, 0], ["La", "2e", 0, 0.5, 0.5], ["Mg", "1c", 0.5, 0.5, 0], ["Ru", "1d", 0.5, 0.5, 0.5]]}}, "values": {"formation_energy_eV_per_atom": -0.156, "energy_above_hull_meV_per_atom": 65, "cohesive_energy_eV_per_atom": 3.74, "band_gap_eV": 0.0, "states_at_fermi_level_per_eV_per_atom": 0.7, "unenhanced_sommerfeld_coefficient_mJ_per_K2_per_mol_of_atoms": 1.66, "density_g_per_cm3": 5.31, "volume_Å3_per_atom": 33.78, "magnetic_order": "none", "dimensions_of_bonding": 3, "is_polar": false, "nearest_neighbours_Å": {"La–Ru": 2.73, "Mg–Ru": 2.83, "Ba–Mg": 3.86}, "neighbours": {"Ba": "4 Mg at 3.86 Å and 8 La at 3.93 Å [cuboctahedron]", "La": "2 Ru at 2.73 Å (180° apart), 4 La at 3.86 Å, 4 Ba at 3.93 Å and 4 Mg at 3.93 Å", "Mg": "2 Ru at 2.83 Å (180° apart) and 4 Ba at 3.86 Å", "Ru": "4 La at 2.73 Å and 2 Mg at 2.83 Å"}, "lowest_mixture_of_other_formulas": [{"formula": "La2Ru", "space_group": "Pnma", "share_of_atoms": 0.6, "formation_energy_eV_per_atom": -0.319, "structure_is_from": "OQMD"}, {"formula": "BaMg2", "space_group": "P6_3/mmc", "share_of_atoms": 0.3, "formation_energy_eV_per_atom": -0.097, "structure_is_from": "the Materials Project"}, {"formula": "Ba", "share_of_atoms": 0.1}], "energy_above_that_mixture_meV_per_atom": 65}, "notes_on_the_results": {"notes": ["The formation energy is relative to bcc Ba, double hcp La, hcp Mg and hcp Ru.", "No lower state came from starting with parallel or opposed spins."]}, "run_times": {"relaxation_and_ground_state": ["The learned potential PET-MAD, first guess at the structure, which DFT may not use (5 atoms): 11 s on 4 vCPUs (Intel Xeon).", "r²SCAN single point, 17 runs: from 6 s (5 atoms, 250 k-points, light settings) to 32 s (10 atoms, 128 k-points, spin-polarised, light settings) on 4 vCPUs (AMD EPYC), summing to 4.7 min.", "r²SCAN relaxation (5 atoms, 250 k-points, 5 steps): 23 s on 4 vCPUs (AMD EPYC).", "r²SCAN single point with band energies (5 atoms, 250 k-points, bands at 128 k-points): 20 s on 4 vCPUs (AMD EPYC).", "Together these used 22 vCPU-minutes."]}}